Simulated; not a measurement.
{"material": "Mg(0001) on V-ended V₂AlC(0001) (211 MAX structure)", "family": "metal films on conducting carbides and nitrides", "design": {"metal": "Mg(0001)", "substrate": "V2AlC(0001):V"}, "interface": "Mg(0001) on V-ended V₂AlC(0001) (211 MAX structure)", "metal_structure": "hcp", "model": "A clean film on a clean face, at 0 K. It is strained to a common cell with at least six of its atoms to a layer, and never to a smaller one or a multiple of that, even where the two lattices match, so it usually meets the face at many different sites. The work of adhesion is the work to part them, or twice the metal's surface energy if that is less. The contact angle follows from it by the Young–Dupré equation.", "method": "r²SCAN+rVV10 with PAW at 450 eV, in the DFT code. The learned potential PET-MAD searched for the face's reconstruction and the film's placing, and DFT relaxed the lowest that it found, with the ceramic's lower half held and the film's outer layers rigid. There is no dipole correction. Each material's crystal and surface energy, and an insulator's band edges, were calculated once beforehand, and aren't among this design's timed runs.", "check_against_measurements": {"summary": "The work of adhesion was compared with published wetting, mostly read at second hand (Samsonov 1980, Xiao 1996, Nicholas 1998, Frage 2002, and others). Nearly all is of liquid drops, whose works were divided by 0.78, the median ratio of the liquids' measured tensions to the calculated surface energies. Only six pairs on these crystals were scored, too few for a verdict. Changes between Ag, Cu, Co and Ni on TiN were 0.89 J/m² off, against 1.68 for predicting none. The one change of substrate was 2.7 J/m² off, against a single doubtful angle for Co on ZrN, so the least change is supported only for a change of metal. On TiN and TiC, Ag, Cu, Co and Sn came out 0.5 to 1.2 J/m² too high. Pairs that reacted in the laboratory or were disputed were left out, though some are allowed here, such as Co on TiC. The angle was not scored, and the height is unchecked. Those six are all on the rock salt structure. Two that were found later, Cu on Mo₂C and Ag on Ti₂SnC, were missed by 0.1 and 0.2 J/m². The second was calculated to wet fully, so its value is just twice silver's surface energy. The other structures are unchecked, as are films of Sb, Bi and compounds.", "properties": {"work of adhesion": {"bar": "missed, with an error in a change of 1.30 J/m² where at most 0.45 was allowed, on 4 independent changes where 8 were needed", "least_change_taken_as_resolved": "1.5 J/m²"}}}, "known_limit": "The work to part is the strained film's, while the metal's surface energy is the unstrained one. The contact angle, the cap on the work of adhesion and any interface energy therefore mix the two, and may be biased where the strain changes the film's area by over 5%, as it does in this cell. The size of that bias wasn't calculated.", "warnings": ["This face's ending names its highest atoms, or an ionic crystal's highest cation, which needn't make up its whole outer plane."], "work_of_adhesion_J_per_m2": 1.33, "work_to_part_J_per_m2": 2.72, "work_to_part_before_sides_relax_J_per_m2": 2.82, "work_to_part_by_PET_MAD_J_per_m2": 2.78, "given_back_as_sides_relax_J_per_m2": {"film": 0.05, "ceramic": 0.06}, "contact_angle_degrees": 0, "metal_surface_energy_J_per_m2": 0.66, "ceramic_surface_energy_mean_of_both_faces_J_per_m2": 2.72, "first_layer_above_highest_ceramic_atom_angstrom": 2.46, "first_layer_to_nearest_ceramic_atom": {"Mg–Al": {"least_angstrom": 6.94, "mean_angstrom": 6.97, "film_atoms": 7, "film_atoms_near_the_least": 7, "near_means_within_angstrom": 0.35}, "Mg–V": {"least_angstrom": 2.71, "mean_angstrom": 2.79, "film_atoms": 7, "film_atoms_near_the_least": 7, "near_means_within_angstrom": 0.35}, "Mg–C": {"least_angstrom": 3.58, "mean_angstrom": 3.71, "film_atoms": 7, "film_atoms_near_the_least": 7, "near_means_within_angstrom": 0.35}}, "in_the_top_angstrom_of_a_cell_of_the_bare_face": "1 V", "area_angstrom2": 64.6, "film_principal_strains": [0.0257, 0.0257], "angle_as_laid_between_film_shortest_in_plane_bond_and_face_shortest_repeat_degrees": 19.1, "k_mesh": [4, 4, 1], "crystals": ["V₂AlC is indexed in P63/mmc, with a = 2.880 Å, c = 13.098 Å, as DFT relaxed it. It started from the Materials Project's entry mp-1025497, which PET-MAD relaxed first."], "structure_relaxed_by_PET_MAD": {"cell_angstrom": [[8.64, 0.0, 0.0], [-4.32, 7.482, 0.0], [0.0, 0.0, 32.183]], "elements": ["Al", "Al", "Al", "Al", "Al", "Al", "Al", "Al", "Al", "V", "V", "V", "V", "V", "V", "V", "V", "V", "C", "C", "C", "C", "C", "C", "C", "C", "C", "V", "V", "V", "V", "V", "V", "V", "V", "V", "Al", "Al", "Al", "Al", "Al", "Al", "Al", "Al", "Al", "V", "V", "V", "V", "V", "V", "V", "V", "V", "C", "C", "C", "C", "C", "C", "C", "C", "C", "V", "V", "V", "V", "V", "V", "V", "V", "V", "Mg", "Mg", "Mg", "Mg", "Mg", "Mg", "Mg", "Mg", "Mg", "Mg", "Mg", "Mg", "Mg", "Mg", "Mg", "Mg", "Mg", "Mg", "Mg", "Mg", "Mg", "Mg", "Mg", "Mg", "Mg", "Mg", "Mg", "Mg"], "positions_angstrom": [[0.001, 1.662, 5.5], [-1.439, 4.156, 5.5], [-2.879, 6.65, 5.5], [2.881, 1.662, 5.5], [1.441, 4.156, 5.5], [0.001, 6.65, 5.5], [5.761, 1.662, 5.5], [4.321, 4.156, 5.5], [2.881, 6.65, 5.5], [1.44, 0.832, 7.651], [-0.0, 3.326, 7.651], [-1.44, 5.82, 7.651], [4.32, 0.832, 7.651], [2.88, 3.326, 7.651], [1.44, 5.82, 7.651], [7.2, 0.832, 7.651], [5.76, 3.326, 7.651], [4.32, 5.82, 7.651], [4.32, 7.482, 8.779], [7.2, 2.494, 8.779], [5.76, 4.988, 8.779], [-1.44, 7.482, 8.779], [1.44, 2.494, 8.779], [-0.0, 4.988, 8.779], [1.44, 7.482, 8.779], [4.32, 2.494, 8.779], [2.88, 4.988, 8.779], [-0.0, 1.663, 9.905], [-1.44, 4.157, 9.905], [-2.88, 6.651, 9.905], [2.88, 1.663, 9.905], [1.44, 4.157, 9.905], [-0.0, 6.651, 9.905], [5.76, 1.663, 9.905], [4.32, 4.157, 9.905], [2.88, 6.651, 9.905], [1.433, 0.827, 12.077], [-0.0, 3.321, 12.077], [-1.442, 5.816, 12.078], [4.314, 0.828, 12.077], [2.874, 3.323, 12.073], [1.437, 5.822, 12.078], [7.198, 0.833, 12.076], [5.759, 3.322, 12.073], [4.317, 5.821, 12.074], [-0.002, 1.656, 14.276], [-1.432, 4.141, 14.261], [-2.879, 6.644, 14.266], [2.861, 1.653, 14.26], [1.435, 4.159, 14.26], [-0.006, 6.646, 14.269], [5.753, 1.651, 14.26], [4.318, 4.153, 14.243], [2.882, 6.662, 14.263], [4.328, 7.48, 15.407], [7.197, 2.474, 15.401], [5.777, 4.953, 15.376], [-1.458, 7.461, 15.391], [1.431, 2.502, 15.4], [0.012, 4.984, 15.384], [1.423, 7.492, 15.388], [4.283, 2.484, 15.373], [2.891, 5.019, 15.371], [1.448, 0.849, 16.526], [-0.018, 3.328, 16.52], [-1.424, 5.772, 16.515], [4.263, 0.826, 16.504], [2.858, 3.385, 16.458], [1.456, 5.851, 16.509], [7.195, 0.802, 16.522], [5.726, 3.261, 16.459], [4.383, 5.808, 16.474], [6.642, 7.047, 18.96], [8.556, 1.68, 18.926], [9.111, 4.845, 18.959], [14.205, 0.639, 18.964], [11.756, 2.495, 18.984], [11.974, 5.902, 18.971], [6.125, 4.078, 18.994], [7.297, 5.252, 21.57], [4.797, 7.36, 21.512], [9.78, 3.088, 21.518], [10.357, 6.306, 21.561], [12.24, 0.939, 21.565], [12.838, 4.162, 21.537], [6.682, 2.061, 21.525], [6.667, 7.018, 24.121], [8.519, 1.674, 24.121], [9.136, 4.88, 24.121], [14.073, 0.605, 24.121], [11.604, 2.743, 24.121], [12.222, 5.949, 24.121], [6.05, 3.812, 24.121], [7.284, 5.237, 26.683], [4.816, 7.375, 26.683], [9.753, 3.099, 26.683], [10.37, 6.306, 26.683], [12.222, 0.961, 26.683], [12.839, 4.168, 26.683], [6.667, 2.03, 26.683]]}, "structure_relaxed_by_DFT": {"cell_angstrom": [[8.64, 0.0, 0.0], [-4.32, 7.482, 0.0], [0.0, 0.0, 32.183]], "elements": ["Al", "Al", "Al", "Al", "Al", "Al", "Al", "Al", "Al", "V", "V", "V", "V", "V", "V", "V", "V", "V", "C", "C", "C", "C", "C", "C", "C", "C", "C", "V", "V", "V", "V", "V", "V", "V", "V", "V", "Al", "Al", "Al", "Al", "Al", "Al", "Al", "Al", "Al", "V", "V", "V", "V", "V", "V", "V", "V", "V", "C", "C", "C", "C", "C", "C", "C", "C", "C", "V", "V", "V", "V", "V", "V", "V", "V", "V", "Mg", "Mg", "Mg", "Mg", "Mg", "Mg", "Mg", "Mg", "Mg", "Mg", "Mg", "Mg", "Mg", "Mg", "Mg", "Mg", "Mg", "Mg", "Mg", "Mg", "Mg", "Mg", "Mg", "Mg", "Mg", "Mg", "Mg", "Mg"], "positions_angstrom": [[0.001, 1.662, 5.5], [-1.439, 4.156, 5.5], [-2.879, 6.65, 5.5], [2.881, 1.662, 5.5], [1.441, 4.156, 5.5], [0.001, 6.65, 5.5], [5.761, 1.662, 5.5], [4.321, 4.156, 5.5], [2.881, 6.65, 5.5], [1.44, 0.832, 7.651], [-0.0, 3.326, 7.651], [-1.44, 5.82, 7.651], [4.32, 0.832, 7.651], [2.88, 3.326, 7.651], [1.44, 5.82, 7.651], [7.2, 0.832, 7.651], [5.76, 3.326, 7.651], [4.32, 5.82, 7.651], [4.32, 7.482, 8.779], [7.2, 2.494, 8.779], [5.76, 4.988, 8.779], [-1.44, 7.482, 8.779], [1.44, 2.494, 8.779], [-0.0, 4.988, 8.779], [1.44, 7.482, 8.779], [4.32, 2.494, 8.779], [2.88, 4.988, 8.779], [0.0, 1.663, 9.905], [-1.44, 4.157, 9.905], [-2.88, 6.651, 9.905], [2.88, 1.663, 9.905], [1.44, 4.157, 9.905], [0.0, 6.651, 9.905], [5.76, 1.663, 9.905], [4.32, 4.157, 9.905], [2.88, 6.651, 9.905], [1.435, 0.826, 12.055], [0.006, 3.322, 12.055], [-1.438, 5.818, 12.058], [4.317, 0.828, 12.056], [2.877, 3.321, 12.052], [1.439, 5.823, 12.058], [7.2, 0.836, 12.055], [5.765, 3.324, 12.052], [4.317, 5.824, 12.053], [-0.001, 1.66, 14.227], [-1.424, 4.147, 14.211], [-2.877, 6.649, 14.217], [2.861, 1.651, 14.209], [1.435, 4.165, 14.213], [-0.005, 6.649, 14.231], [5.755, 1.653, 14.211], [4.319, 4.159, 14.185], [2.878, 6.67, 14.215], [4.326, 7.483, 15.374], [7.202, 2.481, 15.365], [5.78, 4.956, 15.33], [-1.458, 7.46, 15.367], [1.436, 2.504, 15.365], [0.018, 4.988, 15.363], [1.421, 7.498, 15.365], [4.284, 2.487, 15.322], [2.893, 5.025, 15.328], [1.442, 0.845, 16.464], [-0.004, 3.328, 16.461], [-1.43, 5.763, 16.457], [4.257, 0.845, 16.446], [2.873, 3.388, 16.386], [1.471, 5.854, 16.455], [7.192, 0.817, 16.463], [5.723, 3.271, 16.386], [4.381, 5.801, 16.406], [6.665, 7.052, 18.919], [8.549, 1.677, 18.897], [9.076, 4.887, 18.92], [14.177, 0.596, 18.922], [11.712, 2.508, 18.942], [11.985, 5.918, 18.931], [6.129, 4.051, 18.949], [7.3, 5.252, 21.53], [4.801, 7.364, 21.481], [9.775, 3.093, 21.484], [10.354, 6.312, 21.524], [12.234, 0.933, 21.524], [12.837, 4.163, 21.492], [6.681, 2.056, 21.486], [6.674, 7.02, 24.074], [8.526, 1.675, 24.074], [9.143, 4.882, 24.074], [14.08, 0.606, 24.074], [11.612, 2.744, 24.074], [12.229, 5.951, 24.074], [6.057, 3.813, 24.074], [7.292, 5.238, 26.637], [4.823, 7.376, 26.637], [9.76, 3.1, 26.637], [10.377, 6.307, 26.637], [12.229, 0.962, 26.637], [12.846, 4.169, 26.637], [6.674, 2.031, 26.637]]}, "work_of_adhesion_is_capped": "The calculated work to part is larger than the metal's own work of cohesion, so the work of adhesion is the latter. The work to part is the interface's, and a margin of under about 0.1 J/m² doesn't settle which would break first.", "run_times": ["search of a film's placings with PET-MAD (100 atoms): 41 s on 16 vCPUs (AMD EPYC).", "r²SCAN+rVV10 relaxation of a slab, 5 runs (28 to 100 atoms): 33 to 196 s each on 16 vCPUs (AMD EPYC, Intel Xeon)."]}